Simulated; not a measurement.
{"material": "amorphous SiO₂/largely crystalline HfO₂ with an oxide layer of 50% Ce and 50% Nb", "family": "dipole layers between amorphous silica and largely crystalline hafnia", "design": {"dopant": "Nb", "codopant": "Ce", "share": 50}, "added_cations_1e14_per_cm2": {"Ce": 3.63, "Nb": 3.63}, "method": "Learned potentials made this structure. NEP89 quenched the two films, and PET-MAD relaxed them, and then, with every mass set to 25 u, melted the middle of the stack at 5000 K, held it at 3200 K for 4.5 ps, cooled it to 1400 K in 9 ps and then to 100 K, and relaxed it. r²SCAN at 500 eV (PAW, Γ point, dipole correction) then relaxed it for up to 12 steps, towards 0.12 eV/Å. Atoms tagged 0 stayed where the potentials put them, and those tagged 2 moved as one body. The undoped stacks' and crystalline oxides' values were calculated beforehand in the DFT code, with the same PAW files. A threshold shift is the vacuum step of a blank, which is the same stack with a layer of HfO₂, less this stack's.", "check_against_measurements": "This method missed its check: for six elements, differences between mean shifts were 0.32 V off, where 0.25 was allowed and predicting no change gives 0.44. That supports a large change's direction, and not its size. The other quantities are unchecked. No measured shift was compared for Ce. No measured shift was compared for Nb.", "limits": "There is no silicon channel, gate metal or fixed charge, and the layer was put at the interface by hand. The potentials have no explicit long-range electrostatics. PET-MAD's energies favour large dipoles more than r²SCAN's do, so it probably exaggerates differences between layers. The slab's free faces can set its gap. The melt's height is fixed by an assumed volume for each oxide, which the added thickness mostly repeats.", "note": "This is one small glass. Its step scatters from glass to glass by 0.6 to 1.2 V, depending on the layer, so only the mean of many is a prediction. A state's shares are as the DFT code divides it among the atoms, and another division would give other shares.", "zero_of_the_shifts": "The blank only adds HfO₂ to HfO₂, which should shift nothing, yet its vacuum step lies 0.26 ± 0.05 V from that of the stack with no layer, for an unknown cause. So the zero of these shifts is unsure by about that much, and those from the blank were mostly more negative than the measured ones.", "threshold_shift_of_all_cells_V": {"mean": -0.477, "standard_error": 0.052, "cells": 123, "mean_from_the_stack_with_no_layer": -0.204}, "r2SCAN": {"vacuum_step_hafnia_less_silica_eV": 0.05, "slab_gap_eV": 0.742, "highest_filled_state_shares": {"O": 0.94, "Si": 0.0, "Hf": 0.05, "Ce": 0.01, "Nb": 0.0}, "lowest_empty_state_shares": {"O": 0.03, "Si": 0.0, "Hf": 0.0, "Ce": 0.96, "Nb": 0.0}, "threshold_shift_V": -1.725, "largest_force_left_eV_per_angstrom": 0.107, "dopants": {"Ce": {"effective_coordination_number": 4.36, "oxygen_bond_angstrom": 2.185, "share_of_its_oxygens_on_Si": 0.25, "share_of_its_oxygens_on_Hf": 0.56}, "Nb": {"effective_coordination_number": 4.44, "oxygen_bond_angstrom": 1.927, "share_of_its_oxygens_on_Si": 0.3, "share_of_its_oxygens_on_Hf": 0.65}}, "Si_O_Si_bridges": 41, "oxygens_on_one_Si": 15, "O_O_bonds": 0}, "structure_from_the_learned_potentials": {"cell_angstrom": [10.5, 10.5, 30.0], "elements": "O O O Si O O O Si Si Si O O O O Si O O O O O O O O O O Si Si O O O Si Si O Si O O Si O O O Si Si Si O Si O O Si O O O O O O O O Si O Si O O Si Si O Si O Si Si O Si O O O Hf O O Hf O O Hf O O O Hf O O Hf Hf Hf O O Hf Hf O O O Hf Hf O O O O O O O Hf O Hf Hf Hf O O O O O O O Hf O O Hf O O Hf O Hf O O O Hf Hf O Hf O O O O O O O O Hf Hf O O O Ce O Nb O O O O O Ce Ce O Nb Nb O O O O Nb O O O O Ce O", "tags": "10011101101011011000001010011010111000100000101001110010001011000011011122122111111212222111221121222212211112121222111122112111111121211222212111111111111111111111111111", "positions_angstrom": [[8.355, 9.324, 11.923], [8.244, 7.063, 5.386], [1.873, 1.411, 7.205], [2.316, 4.672, 10.991], [7.517, 7.818, 15.655], [2.456, 6.098, 10.265], [1.326, 9.439, 7.474], [6.502, 2.575, 11.541], [10.396, 2.938, 9.77], [7.905, 9.722, 8.681], [6.7, 1.799, 14.443], [9.821, 8.393, 6.664], [5.958, 10.108, 12.587], [1.473, 2.154, 13.035], [4.308, 3.884, 6.594], [0.415, 9.571, 11.656], [6.002, 3.081, 10.086], [9.495, 9.501, 9.011], [7.973, 9.884, 5.47], [5.726, 4.216, 5.871], [7.394, 2.097, 5.738], [3.8, 10.243, 7.699], [9.659, 3.62, 13.03], [7.485, 3.846, 7.787], [7.576, 5.879, 9.711], [7.238, 3.66, 6.175], [0.405, 1.994, 6.954], [1.276, 3.714, 10.176], [7.115, 3.734, 12.512], [1.698, 5.361, 7.941], [3.195, 1.11, 17.563], [2.68, 9.256, 8.322], [3.759, 3.919, 10.827], [2.002, 9.406, 11.461], [10.201, 1.938, 11.017], [7.784, 0.582, 7.8], [1.443, 4.853, 6.41], [3.001, 4.612, 5.9], [2.803, 4.43, 14.905], [8.394, 4.509, 5.396], [8.338, 4.94, 8.645], [3.43, 1.327, 7.595], [1.965, 6.646, 8.88], [0.536, 7.417, 8.937], [7.164, 10.25, 11.463], [4.382, 4.26, 8.198], [9.287, 4.129, 9.741], [0.031, 8.687, 8.067], [7.431, 8.528, 7.643], [2.423, 9.586, 9.908], [2.778, 0.006, 12.352], [7.517, 1.335, 11.362], [0.649, 3.451, 6.318], [0.347, 5.81, 5.607], [6.884, 9.776, 9.931], [4.195, 2.248, 6.507], [9.213, 5.822, 5.922], [9.158, 5.789, 7.549], [5.434, 0.838, 13.688], [9.852, 1.128, 6.074], [2.394, 7.969, 12.112], [2.394, 0.915, 13.644], [8.248, 0.815, 6.247], [3.086, 7.684, 8.261], [8.273, 8.459, 6.227], [10.147, 2.132, 8.35], [9.758, 8.743, 12.461], [4.497, 3.296, 9.512], [3.798, 1.894, 9.067], [10.391, 2.168, 12.615], [9.835, 7.164, 12.098], [4.474, 6.208, 13.496], [9.104, 0.85, 22.338], [5.18, 9.687, 23.039], [9.645, 6.641, 17.699], [3.906, 2.544, 24.237], [5.379, 6.007, 22.726], [4.782, 1.424, 17.393], [1.706, 9.579, 20.641], [6.57, 0.748, 16.5], [7.353, 4.225, 19.033], [9.457, 7.76, 21.958], [6.5, 9.165, 21.039], [2.8, 7.57, 23.983], [4.284, 8.326, 19.517], [1.012, 4.22, 22.544], [5.273, 2.474, 22.696], [7.733, 0.807, 23.875], [0.342, 6.216, 22.526], [1.21, 4.907, 16.861], [4.99, 2.577, 20.494], [0.856, 0.772, 19.614], [2.559, 4.223, 23.846], [3.36, 9.525, 24.432], [8.918, 3.67, 22.112], [7.121, 6.65, 21.671], [10.441, 2.418, 22.803], [2.208, 8.257, 16.504], [5.979, 7.956, 23.528], [6.828, 5.795, 24.224], [3.766, 4.127, 22.201], [6.294, 4.193, 22.319], [6.806, 6.583, 17.75], [8.694, 9.328, 23.837], [1.105, 8.165, 23.074], [3.924, 4.276, 20.18], [0.166, 2.308, 20.64], [10.053, 10.497, 15.299], [6.706, 4.742, 17.065], [7.954, 7.429, 23.398], [9.648, 2.389, 15.589], [9.102, 2.477, 24.356], [7.805, 1.971, 20.126], [1.428, 2.553, 24.408], [1.53, 5.978, 24.287], [1.084, 0.561, 22.868], [2.45, 4.639, 18.936], [6.208, 2.431, 18.934], [5.19, 4.6, 15.734], [0.232, 1.154, 17.784], [10.191, 9.657, 22.275], [3.833, 7.597, 22.325], [8.304, 10.288, 16.301], [0.53, 2.999, 16.939], [6.117, 10.364, 24.614], [0.68, 5.754, 18.85], [9.746, 10.073, 20.281], [9.989, 5.472, 20.461], [1.685, 7.645, 18.531], [9.013, 3.697, 20.114], [7.756, 10.433, 20.176], [3.57, 8.256, 14.673], [7.866, 4.121, 23.722], [6.989, 6.896, 12.838], [6.397, 0.746, 22.31], [8.043, 8.771, 18.73], [1.798, 6.431, 20.829], [6.627, 2.56, 24.204], [9.258, 5.853, 23.734], [3.783, 0.748, 22.361], [3.984, 5.835, 24.245], [3.297, 4.752, 16.903], [2.659, 0.943, 24.007], [2.726, 1.276, 19.108], [2.492, 2.435, 16.805], [1.354, 7.129, 14.909], [8.272, 5.76, 11.777], [10.131, 3.863, 18.455], [2.642, 8.038, 20.228], [1.503, 0.233, 14.777], [2.186, 5.071, 12.535], [0.024, 8.916, 16.605], [9.475, 1.161, 13.487], [5.243, 2.007, 12.401], [4.329, 4.036, 13.754], [5.829, 7.949, 14.339], [7.93, 4.525, 15.245], [8.314, 3.016, 14.353], [8.745, 8.12, 17.113], [7.095, 2.63, 16.981], [4.893, 5.899, 20.566], [6.689, 0.424, 18.534], [3.43, 6.696, 16.84], [2.611, 6.869, 13.629], [5.583, 10.234, 14.987], [3.87, 1.401, 14.188], [9.81, 9.031, 14.029], [2.851, 10.083, 17.071], [6.382, 7.344, 19.758], [4.934, 4.134, 18.239]]}, "structure_after_r2SCAN": {"cell_angstrom": [10.5, 10.5, 30.0], "elements": "O O O Si O O O Si Si Si O O O O Si O O O O O O O O O O Si Si O O O Si Si O Si O O Si O O O Si Si Si O Si O O Si O O O O O O O O Si O Si O O Si Si O Si O Si Si O Si O O O Hf O O Hf O O Hf O O O Hf O O Hf Hf Hf O O Hf Hf O O O Hf Hf O O O O O O O Hf O Hf Hf Hf O O O O O O O Hf O O Hf O O Hf O Hf O O O Hf Hf O Hf O O O O O O O O Hf Hf O O O Ce O Nb O O O O O Ce Ce O Nb Nb O O O O Nb O O O O Ce O", "tags": "10011101101011011000001010011010111000100000101001110010001011000011011122122111111212222111221121222212211112121222111122112111111121211222212111111111111111111111111111", "positions_angstrom": [[8.304, 9.248, 11.968], [8.244, 7.063, 5.386], [1.873, 1.411, 7.205], [2.296, 4.622, 10.919], [7.364, 7.596, 15.508], [2.463, 6.067, 10.248], [1.326, 9.439, 7.474], [6.441, 2.477, 11.501], [10.387, 2.915, 9.762], [7.905, 9.722, 8.681], [6.603, 1.583, 14.316], [9.821, 8.393, 6.664], [5.851, 10.002, 12.463], [1.41, 2.078, 13.011], [4.308, 3.884, 6.594], [0.373, 9.444, 11.653], [6.01, 3.043, 10.045], [9.495, 9.501, 9.011], [7.973, 9.884, 5.47], [5.726, 4.216, 5.871], [7.394, 2.097, 5.738], [3.8, 10.243, 7.699], [9.567, 3.528, 13.014], [7.485, 3.846, 7.787], [7.568, 5.852, 9.715], [7.238, 3.66, 6.175], [0.405, 1.994, 6.954], [1.297, 3.659, 10.079], [7.015, 3.634, 12.483], [1.698, 5.361, 7.941], [3.005, 0.903, 17.442], [2.68, 9.256, 8.322], [3.762, 3.901, 10.811], [1.965, 9.245, 11.494], [10.174, 1.915, 10.996], [7.784, 0.582, 7.8], [1.443, 4.853, 6.41], [3.001, 4.612, 5.9], [2.671, 4.763, 14.763], [8.394, 4.509, 5.396], [8.338, 4.94, 8.645], [3.43, 1.327, 7.595], [1.965, 6.646, 8.88], [0.536, 7.417, 8.937], [7.134, 10.165, 11.45], [4.382, 4.26, 8.198], [9.297, 4.127, 9.733], [0.031, 8.687, 8.067], [7.431, 8.528, 7.643], [2.403, 9.495, 9.934], [2.721, -0.126, 12.377], [7.477, 1.255, 11.347], [0.649, 3.451, 6.318], [0.347, 5.81, 5.607], [6.88, 9.714, 9.912], [4.195, 2.248, 6.507], [9.213, 5.822, 5.922], [9.158, 5.789, 7.549], [5.309, 0.702, 13.575], [9.852, 1.128, 6.074], [2.333, 7.824, 12.193], [2.292, 0.816, 13.628], [8.248, 0.815, 6.247], [3.086, 7.684, 8.261], [8.273, 8.459, 6.227], [10.147, 2.132, 8.35], [9.715, 8.672, 12.516], [4.506, 3.286, 9.499], [3.798, 1.894, 9.067], [10.319, 2.092, 12.608], [9.767, 7.081, 12.142], [4.437, 6.012, 13.302], [8.85, 0.456, 22.179], [4.926, 9.293, 22.879], [9.439, 6.342, 17.616], [3.652, 2.15, 24.077], [5.125, 5.613, 22.567], [4.601, 1.14, 17.312], [1.512, 9.268, 20.484], [6.394, 0.466, 16.396], [7.162, 3.916, 18.889], [9.201, 7.385, 21.791], [6.274, 8.771, 20.897], [2.545, 7.176, 23.823], [4.03, 8.017, 19.419], [0.758, 3.826, 22.384], [5.019, 2.08, 22.537], [7.479, 0.413, 23.715], [0.088, 5.822, 22.367], [1.035, 4.676, 16.702], [4.753, 2.211, 20.345], [0.627, 0.4, 19.416], [2.305, 3.829, 23.686], [3.106, 9.131, 24.272], [8.676, 3.277, 21.958], [6.866, 6.252, 21.505], [10.187, 2.024, 22.644], [2.075, 7.976, 16.603], [5.725, 7.562, 23.368], [6.574, 5.401, 24.064], [3.512, 3.733, 22.041], [6.04, 3.799, 22.16], [6.592, 6.278, 17.554], [8.439, 8.934, 23.677], [0.851, 7.771, 22.914], [3.667, 3.9, 20.04], [-0.075, 1.904, 20.461], [9.988, 10.362, 15.462], [6.516, 4.42, 16.962], [7.7, 7.035, 23.238], [9.48, 2.221, 15.577], [8.848, 2.083, 24.196], [7.583, 1.638, 19.997], [1.174, 2.159, 24.249], [1.276, 5.585, 24.128], [0.829, 0.167, 22.708], [2.204, 4.287, 18.783], [5.992, 2.11, 18.824], [4.971, 4.186, 15.61], [0.069, 0.808, 17.522], [9.937, 9.263, 22.115], [3.579, 7.203, 22.165], [8.128, 10.038, 16.197], [0.409, 2.786, 16.855], [5.863, 9.97, 24.454], [0.469, 5.462, 18.801], [9.517, 9.73, 20.107], [9.733, 5.126, 20.36], [1.471, 7.328, 18.495], [8.802, 3.341, 19.976], [7.517, 10.104, 20.08], [3.561, 7.898, 14.769], [7.612, 3.727, 23.562], [6.946, 6.776, 12.72], [6.142, 0.352, 22.15], [7.817, 8.44, 18.608], [1.551, 6.048, 20.694], [6.373, 2.166, 24.045], [9.004, 5.459, 23.574], [3.529, 0.354, 22.201], [3.73, 5.441, 24.086], [3.119, 4.534, 16.822], [2.405, 0.55, 23.847], [2.443, 1.149, 18.95], [2.378, 2.227, 16.603], [1.225, 7.058, 14.934], [8.279, 5.638, 11.774], [9.978, 3.56, 18.362], [2.465, 7.7, 20.246], [1.385, 0.171, 14.757], [2.056, 4.918, 12.457], [-0.15, 8.682, 16.657], [9.389, 1.081, 13.451], [5.143, 1.897, 12.29], [4.17, 3.909, 13.633], [5.736, 7.778, 14.201], [7.743, 4.311, 15.182], [8.189, 2.808, 14.286], [8.585, 7.839, 17.022], [6.907, 2.323, 16.864], [4.618, 5.539, 20.417], [6.481, 0.09, 18.417], [3.341, 6.442, 16.947], [2.501, 6.631, 13.707], [5.386, 10.048, 14.836], [3.782, 1.343, 14.112], [9.78, 8.948, 14.074], [2.644, 9.852, 17.032], [6.15, 6.973, 19.608], [4.733, 3.836, 18.127]]}, "run_times": ["melt and quench of 2 cells with the learned potential PET-MAD, 64 runs (170 atoms): 2,594 to 6,460 s each on 4 vCPUs (AMD EPYC, Intel Xeon).", "r²SCAN relaxation, 128 runs (170 atoms): 470 to 13,228 s each on 16 vCPUs (AMD EPYC, Intel Xeon).", "HSE06 single point, 4 runs (170 atoms): 803 to 1,091 s each on 16 vCPUs (AMD EPYC)."]}